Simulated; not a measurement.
{"formula": "Sr9Sn3O2", "space_group": "P-3m1", "property": "magnetic ground state among collinear orders", "method": {"name": "r²SCAN", "program": "dft", "known_error": "On insulators without a U in our tests, it told rightly whether a magnet has a net moment or is an antiferromagnet in 124 of 135, missed measured ordered moments by 0.4 μB on average, and gave an order to 9 of 22 that really have none. Its competing phases and elements may have used one too. Put on one zero, their energies agreed within 0.13 meV per atom in nine of ten, but about one magnetic run in fifty ended in another state."}, "notes": ["The values leave out spin–orbit coupling.", "The ground state's two gaps alone don't show whether spin–orbit coupling has inverted the bands."], "caution": "Some of these results are doubtful; see the notes after them.", "structure": {"cell": {"a": 7.385, "c": 9.053}, "sites": [["Sr", "3e", 0.5, 0, 0], ["Sr", "6i", 0.1709, 0.8291, 0.327], ["Sn", "1a", 0, 0, 0], ["Sn", "2d", "1/3", "2/3", 0.6682], ["O", "2d", "1/3", "2/3", 0.1629]], "relaxed_in": "r²SCAN", "starting_structure": "a calculated one from the Alexandria database"}, "values": {"magnetic_order": "none", "kind_of_order_is_decided_in_this_method": true, "net_moment_μB_per_formula_unit": 0.0}, "ground_state": {"method": "r²SCAN", "program": "dft", "energy_above_hull_meV_per_atom": 49}, "notes_on_the_results": {"notes": ["No moments survive from a start with parallel spins.", "In r²SCAN, a gap as narrow as this crystal's is often half the real one, or less."]}}